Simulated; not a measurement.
{"formula": "MnTi(BO3)2", "space_group": "R-3", "property": "lattice thermal conductivity", "of": {"temperature_K": 300}, "method": {"name": "the phonons' Boltzmann equation with three-phonon, four-phonon and isotope scattering but none by spins, and wave-like tunnelling between branches, on forces from r²SCAN+U", "program": "The DFT code, phono3py 4.13 and FourPhonon 1.3, with our own scripts for the force constants", "known_error": "In our test of r²SCAN near 300 K on 44 crystals that are bonded in three dimensions, it lay typically 13% above single crystals' measured values and 50% above polycrystals', and one in ten was off by a factor of 2. None of those was a metal or a magnet, or held hydrogen."}, "notes": ["The crystal is taken as perfectly ordered, and any mixing of its elements on one kind of site, as in a solid solution, would usually lower the conductivity, and greatly if their masses differ widely.", "The conductivity is a mean over directions, for the perfect lattice as it is at 0 K, whether or not that survives to this temperature.", "The force constants were fitted to the forces in 70 randomly displaced supercells, with Born charges found by perturbation theory with PBEsol+U, on the crystal as relaxed in that, with a U of 3.9 eV on Mn.", "The strongest bonds set the cubic forces' share, which says little of a loosely held atom.", "The carriers' medians are weighted by the heat that each mode carries, and that of the free path needn't be the product of the other two. These medians follow whichever modes still carry the heat, so more scattering can raise them.", "Branches are counted from the lowest at each wavevector.", "The phonons' mesh has 1,089 wavevectors, and a listed mode's share of the heat is that of all its equivalent wavevectors together. The modes nearest Γ also stand for the longer waves that the mesh misses, so their shares, and those of the lowest frequencies, depend on the mesh.", "Tunnelling between branches is in the conductivity, and is left out of the shares of the heat and of the medians.", "The heat capacity and the diffusivity too are the vibrations' alone.", "Wavevectors q are in the reciprocal axes of the conventional cell.", "The remaining notes are on the crystal's structure and ground state.", "In our tests on oxides of divalent Mn or Ni, the gap in r²SCAN with a U was mostly too narrow, by up to 1.8 eV.", "r²SCAN+U can choose the wrong magnetic order, or give one to a crystal that really has none."], "caution": "The crystal's structure or ground state is in some doubt; see the notes after the results.", "structure": {"cell": {"a": 4.715, "c": 14.923}, "sites": [["Mn", "3a", 0, 0, 0], ["Ti", "3b", 0, 0, 0.5], ["B", "6c", 0, 0, 0.2437], ["O", "18f", 0.027, 0.3044, 0.2444]], "relaxed_in": "r²SCAN+U (U = 1.7 eV on Mn and 1.4 eV on Ti)", "starting_structure": "a calculated one from the Open Quantum Materials Database"}, "values": {"conductivity_W_per_m_K": 9.4, "conductivity_by_axis_W_per_m_K": {"a": 10, "b": 10, "c": 7.5}, "isotopically_pure_conductivity_W_per_m_K": 9.5, "conductivity_in_100_nm_grains_W_per_m_K": 6.6, "conductivity_by_axis_within_one_100_nm_grain_W_per_m_K": {"a": 7.6, "b": 7.6, "c": 4.5}, "frequency_below_which_heat_is_carried_in_100_nm_grains_cm-1": {"50%": 126, "90%": 276}, "percent_of_heat_by_the_lowest_three_branches_in_100_nm_grains": 65, "lattice_thermal_diffusivity_mm2_per_s": 3.4, "isochoric_heat_capacity_MJ_per_m3_K": 2.72, "heat_carriers": {"median_free_path_nm": 25, "median_speed_km_per_s": 4.1, "median_lifetime_ps": 5.2, "percent_of_heat_capacity_that_carries_half_the_heat": 1.3}, "frequency_below_which_heat_is_carried_cm-1": {"50%": 101, "90%": 248}, "percent_of_heat_by_frequency_cm-1": {"0 to 50": 17, "50 to 100": 32, "100 to 150": 24, "150 to 200": 10, "200 to 250": 8, "250 to 300": 4, "300 to 350": 1, "over 350": 5}, "percent_of_heat_by_branch": {"1": 25, "2": 27, "3": 23, "4": 6, "5": 4, "6": 4, "7 to 30": 12}, "modes_that_carry_the_most_heat": [{"branch": 2, "at": "q = (1/11, 0, 0)", "equivalent_wavevectors": 6, "frequency_cm-1": 40, "speed_km_per_s": 5.3, "lifetime_ps": 40, "percent_of_heat": 5.2}, {"branch": 3, "at": "q = (1/11, 0, 0)", "equivalent_wavevectors": 6, "frequency_cm-1": 69, "speed_km_per_s": 9.2, "lifetime_ps": 13, "percent_of_heat": 5.1}, {"branch": 3, "at": "q = (0, 0, 1/3)", "equivalent_wavevectors": 2, "frequency_cm-1": 52, "speed_km_per_s": 6.8, "lifetime_ps": 59, "percent_of_heat": 4.7}, {"branch": 2, "at": "q = (1/11, 0, 1/3)", "equivalent_wavevectors": 6, "frequency_cm-1": 45, "speed_km_per_s": 4.3, "lifetime_ps": 51, "percent_of_heat": 3.9}, {"branch": 1, "at": "q = (0, 1/11, 1/3)", "equivalent_wavevectors": 6, "frequency_cm-1": 48, "speed_km_per_s": 4.4, "lifetime_ps": 37, "percent_of_heat": 2.9}, {"branch": 3, "at": "q = (0, 1/11, 1/3)", "equivalent_wavevectors": 6, "frequency_cm-1": 78, "speed_km_per_s": 7.6, "lifetime_ps": 9.4, "percent_of_heat": 2.2}, {"branch": 1, "at": "q = (1/11, 0, 1/3)", "equivalent_wavevectors": 6, "frequency_cm-1": 43, "speed_km_per_s": 4.3, "lifetime_ps": 28, "percent_of_heat": 2.2}, {"branch": 3, "at": "q = (1/11, 0, 1/3)", "equivalent_wavevectors": 6, "frequency_cm-1": 86, "speed_km_per_s": 8.3, "lifetime_ps": 6.0, "percent_of_heat": 1.7}], "heat_capacity_weighted_anharmonic_linewidth_percent_of_frequency": 1.3, "cubic_forces_at_classical_thermal_displacements_percent_of_harmonic": 13, "four_phonon_percent_of_heat_carrying_phonons_scattering": 5, "tunnelling_percent_of_conductivity": 4}, "ground_state": {"method": "r²SCAN+U", "program": "dft", "energy_above_hull_meV_per_atom": 4, "magnetic_order": "antiferromagnetic", "kind_of_order_is_decided_in_this_method": false}, "notes_on_the_results": {"notes": ["The forces are those of the antiferromagnetic state that was calculated, at 0 K. Its spins then have less symmetry than the crystal, so the fit averages the force constants over their domains, and misses the harmonic forces by 0.8%. Heat that the spins carry is left out, and so is their scattering of phonons. That scattering would lower the lattice's part, above all where the spins are disordered. In our test at 300 K, MnF₂, MnO and MnTe, and NiO and Fe₂O₃ with a U, came out at 0.7 to 1.4 times their measured conductivities, but Cr₂O₃ at 3.4 times.", "The conductivity would be 6% higher without four-phonon scattering, and 1% higher in the relaxation-time approximation.", "Our own correction for the longest sound waves, which phono3py's mesh samples poorly, gives 12% of the conductivity.", "The grains' walls are taken to scatter every phonon. The conductivity in grains includes 0.34 W/(m K) of tunnelling, which was calculated again with the walls' scattering added to the modes' widths. The values by axis within one grain include tunnelling.", "Tunnelling isn't calculated again for the mean values without four-phonon scattering and with one isotope of each element, but is held at 0.34 W/(m K).", "By the fitted force constants, the lowest optical mode at Γ is 188 cm⁻¹, moving the atoms mostly perpendicular to c, with 65% of its kinetic energy on Mn, 22% on O and 10% on Ti; and the lowest mode of the waves that double the cell, at q = (0, 0, 3/2), is 104 cm⁻¹, moving the atoms mostly perpendicular to c, with 54% of its kinetic energy on O, 33% on Ti and 12% on B. A mode can be low because its atoms are heavy, so these shares needn't show which atom is held most loosely.", "A separate calculation of its harmonic spectrum, by frozen waves, found no imaginary mode at its own wavevectors.", "The remaining notes are on the crystal's structure and ground state.", "The magnetic order is undecided, since the lowest states are too close to rank with confidence.", "The gap depends on the order: in r²SCAN+U and on the same k-points, another state, with a net moment of 5.0 μB per formula unit, has a gap that is 0.14 eV narrower."]}, "run_times": {"this_property": ["Drawing of randomly displaced supercells: 2 s on 4 vCPUs (AMD EPYC).", "r²SCAN+U single point, 74 runs (spin-polarised): from 10 s (60 atoms, 6 k-points) to 37 s (100 atoms, 2×2×2 k-mesh) on 16 vCPUs (AMD EPYC), summing to 25 min.", "PBEsol+U single point (20 atoms, 48 k-points, spin-polarised): 17 s on 4 vCPUs (AMD EPYC).", "PBEsol+U single point (20 atoms, 216 k-points, spin-polarised): 16 s on 16 vCPUs (AMD EPYC).", "PBEsol+U relaxation (20 atoms, 48 k-points, spin-polarised, 6 steps): 13 s on 16 vCPUs (AMD EPYC).", "PBEsol+U single point with band energies, 2 runs (20 atoms, 216 k-points, spin-polarised): 23 s (bands at 75 k-points) and 32 s (bands at 194 k-points) on 16 vCPUs (AMD EPYC).", "PBEsol+U DFPT permittivity and Born charges with their ground state (20 atoms, 90 k-points, further k-points of its own for the field's response, spin-polarised): 47 s on 16 vCPUs (AMD EPYC).", "phono3py and FourPhonon, phonon Boltzmann transport with three-phonon scattering and randomly sampled four-phonon processes, after a fit of force constants to given forces (10 atoms, 1,089 three-phonon q-points): 3.6 min on 16 vCPUs (AMD EPYC).", "Together these used 8.3 vCPU-hours."]}}